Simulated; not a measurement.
{"formula": "Ti2AuC", "space_group": "P6_3/mmc", "property": "relaxed structure and formation energy", "method": {"name": "r²SCAN", "program": "our DFT code", "known_error": "On alloys and other crystals with few anions or none in our tests, it missed measured formation enthalpies by 0.05 eV per atom and volumes by 1.5% on average. Its competing phases and elements may have used any of our builds. Put on one zero, their energies agreed within 0.13 meV per atom in nine of ten, but about one magnetic run in fifty ended in another state."}, "notes": ["A learned potential took the relaxation's first steps, and DFT finished it. No distortion of lower symmetry was looked for, except any that an order of spins or orbitals brings, so the crystal may be unstable against one.", "The values with spin–orbit coupling rest on a further run, with no atom moved. All the others leave it out. In our tests on six compounds, our DFT code and VASP differed by 0.01 eV per atom on average in the coupling's effect on the formation energy.", "The hull is built from a list of measured and predicted phases of these elements, in the same method. Most of those were relaxed by a learned potential and then loosely by DFT, which in a few left the potential's cell as it was.", "In our tests the cohesive energies of 22 transition metals missed by 0.4 eV per atom on average, and a compound carries its elements' errors in proportion.", "The states at the Fermi level are averaged over about 0.1 eV.", "The formation energy is relative to ω-Ti (lower in r²SCAN than its usual form), fcc Au and graphite."], "structure": {"cell": {"a": 3.062, "c": 13.638}, "sites": [["Ti", "4f", "1/3", "2/3", 0.5855], ["Au", "2c", "1/3", "2/3", 0.25], ["C", "2a", 0, 0, 0]], "relaxed_in": "r²SCAN", "before_relaxation": {"source": "a calculated one, made by putting other elements into a structure from the Materials Project or the Crystallography Open Database and relaxing it with the learned potential PET-OMat", "space_group": "P6_3/mmc", "cell": {"a": 3.072, "c": 13.717}, "sites": [["Ti", "4f", "1/3", "2/3", 0.5848], ["Au", "2c", "1/3", "2/3", 0.25], ["C", "2a", 0, 0, 0]]}}, "values": {"formation_energy_eV_per_atom": -0.732, "energy_above_hull_meV_per_atom": 34, "cohesive_energy_eV_per_atom": 5.83, "band_gap_eV": 0.0, "states_at_fermi_level_per_eV_per_atom": 0.83, "unenhanced_sommerfeld_coefficient_mJ_per_K2_per_mol_of_atoms": 1.96, "density_g_per_cm3": 9.14, "volume_Å3_per_atom": 13.84, "magnetic_order": "none", "formation_energy_with_spin_orbit_eV_per_atom": -0.748, "band_gap_with_spin_orbit_eV": 0.0, "states_at_fermi_level_with_spin_orbit_per_eV_per_atom": 0.81, "dimensions_of_bonding": 3, "is_polar": false, "nearest_neighbours_Å": {"Ti–C": 2.12, "Ti–Au": 2.86}, "neighbours": {"Ti": "3 C at 2.12 Å, 3 Au at 2.86 Å and 9 Ti (3 at 2.93 and 6 at 3.06 Å)", "Au": "6 Ti at 2.86 Å and 6 Au at 3.06 Å [anticuboctahedron]", "C": "6 Ti at 2.12 Å [CTi₆ octahedron]"}, "lowest_mixture_of_other_formulas": [{"formula": "Ti6C5", "space_group": "C2/m", "share_of_atoms": 0.423, "formation_energy_eV_per_atom": -0.984, "structure_is_from": "Alexandria"}, {"formula": "Ti3AuC", "space_group": "Pm-3m", "share_of_atoms": 0.288, "formation_energy_eV_per_atom": -0.721, "structure_is_from": "Alexandria"}, {"formula": "TiAu2", "space_group": "Cmcm", "share_of_atoms": 0.288, "formation_energy_eV_per_atom": -0.489, "structure_is_from": "our own calculations"}], "energy_above_that_mixture_meV_per_atom": 34}, "notes_on_the_results": {"notes": ["Through its 3 C, Ti shares edges with 3 Ti, and corners with 9 Ti (Ti–C–Ti 93 to 180°). That count leaves out Au.", "Another structure of this formula, one from OQMD in space group Cmcm, lies 33 meV per atom below the crystal. That structure has a formation energy of −0.765 eV per atom and 13.7 Å³ per atom, and is listed with 8 atoms in its primitive cell. On its own mesh of k-points, that structure's gap is zero in r²SCAN.", "Weak moments appear on a coarse mesh of k-points, but not on the finest."]}, "run_times": {"relaxation_and_ground_state": ["Our DFT code, r²SCAN single point, 9 runs (8 atoms): from 10 s (432 k-points, spin-polarised, light settings) to 58 s (1,024 k-points, spin-polarised) on 4 vCPUs (Intel Xeon), summing to 3.6 min.", "Our DFT code, r²SCAN single point, 2 runs (16 atoms, 216 k-points, spin-polarised, light settings): 15 to 19 s each on 16 vCPUs (Intel Xeon).", "Our DFT code, r²SCAN relaxation (8 atoms, 432 k-points, spin-polarised, 6 steps): 7 s on 16 vCPUs (AMD EPYC).", "Our DFT code, r²SCAN single point with band energies (8 atoms, 507 k-points, bands at 164 k-points): 11 s on 4 vCPUs (Intel Xeon).", "Our DFT code, r²SCAN single point with density of states (8 atoms, 300 k-points, 2,400-point k-mesh for the density of states): 11 s on 4 vCPUs (Intel Xeon).", "Our DFT code, r²SCAN+SOC single point with density of states (8 atoms, 300 k-points, 2,400-point k-mesh for the density of states): 14 s on 16 vCPUs (Intel Xeon).", "Together these used 31 vCPU-minutes."]}}